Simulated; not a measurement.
{"material": "A free film of polar orthorhombic (Pca2₁) HfO2 with (001) faces, 6 layers of cations thick, in a 1×2 cell, at its crystal's own lattice, with 2 × (OH⁻ added on the polarisation's positive face and H⁺ added on its negative one) in the cell, doped with 1 × (1 La for Hf and 1 interstitial H) in the cell", "series": ["A free film of HfO2, 6 layers of cations thick, with 4 in each, at its crystal's own lattice, doped with 1 × (1 La for Hf and 1 interstitial H) in the cell. What changes is the phase and its face.", "A free film of polar orthorhombic (Pca2₁) HfO2 with (001) faces, 6 layers of cations thick, in a 1×2 cell, at its crystal's own lattice, with 2 × (OH⁻ added on the polarisation's positive face and H⁺ added on its negative one) in the cell, doped with 1 × (a dopant's neutral group) in the cell. What changes is the dopant.", "A free film of a compound in the phase polar orthorhombic (Pca2₁) with (001) faces, 6 layers of cations thick, in a 1×2 cell, at its crystal's own lattice, with 2 × (OH⁻ added on the polarisation's positive face and H⁺ added on its negative one) in the cell, doped with 1 × (1 La for the host's cation and 1 interstitial H) in the cell. What changes is the compound."], "method": "Plane-wave PAW DFT in VASP 6.6.1, with static nuclei and a 600 eV cutoff, on a neutral periodic film of Hf23LaO50H5 with 14 Å of vacuum and a dipole correction. It was cut from the crystal's r²SCAN+rVV10 structure (indexed on a cell of 5.225, 5.015 and 5.038 Å at 90.0°, 90.0° and 90.0°), with a face of 5.015 × 10.449 Å at 90.0°. Energies are on a 2×1 k-mesh that is shifted off Γ. Levels are on a 2×1 one with Γ, which can miss a band's edge, and so are HSE06's energies, as differences from r²SCAN+rVV10's. One-shot HSE06 is HSE06's energy and levels on r²SCAN+rVV10's orbitals, without self-consistency. There is no vibrational energy, substrate or electrode. The cell has 24 cation sites, 4 in each layer, so the dopants aren't dilute. At each depth the learned potential PET-MAD, with an electrostatic term of ours, searched their sites and surroundings, from the undoped film's r²SCAN+rVV10 structure. The dopants stay in the named layers of cations, or for an anion beside them, and anything that only balances their charge may lie about a layer further. The middle is only 2 layers under a face's, so it isn't the bulk. It is both central layers, which dopants may share, so the sign of the vacuum's step there can depend on which the search took. The faces' water and hydroxyls start as in the undoped film. Their protons may move, and their O may be replaced or taken, but they weren't otherwise searched again. A vacancy is the undoped film's site that ends empty, so one at an adsorbed water's or hydroxyl's place means that this has filled the vacancy in the lattice. r²SCAN+rVV10 relaxed the lowest few, with every atom free and steps from PET-MAD, and the other functionals' values are single points on the lowest that keeps the phase, or failing that the lowest. For the solution energy the undoped film takes up 1 cation of hexagonal La2O3 and 0.5 H2O and gives off 1 cation of monoclinic HfO2, with molecules as free ones at 0 K. By our own mark, a doped film keeps its phase if the bonds of the half of its cations that lie furthest from the dopants are, as vectors, within 0.16 Å of the undoped film's on average.", "known_errors": ["r²SCAN+rVV10's segregation energies, against 4 estimated from annealed surfaces (Y in ZrO2 and Al2O3, Ca in MgO and Mg in Al2O3): 143% off on average (our mark is 50%), and 3 are too large in size; 4 of 4 have the right sign. This missed our marks. Their trends across dopants, and the solution energies, are unchecked.", "The crystals' ionisation energies in HSE06, one-shot or self-consistent, against 9 from photoemission on oxides and GaN: 7% off on average (our mark is 10%), and 3 are too large in size; the changes between them are 71% off (mark 50%), and 24 of 27 go the right way. This missed our marks.", "A search with twice the effort, from another seed, found a lower form, by over 0.05 eV a cell, in 3 of 35 of the dopants' depths that keep their phase. The largest gain was 1.05 eV a cell, or 70% of their mean solution energy.", "With hydrogen on the faces, the levels depend on which of several nearly tied arrangements is lowest. In 33 of our first 94 watered films with several forms, those within 0.1 eV of each other differed by over 0.5 eV in the vacuum's step, and by up to 1.9 eV, or 30% of an ionisation energy.", "In PBEsol, Quantum ESPRESSO's energies for each area differ from VASP's by 1.1% on average, in 82 of our bare films.", "On average over the 348 of our bare HfO2 films that had both, one-shot HSE06 differs from self-consistent HSE06 by 0.3% in the energy for each area, +0.05 eV (+0.6%) in the ionisation energy and +0.13 eV (+2.5%) in the gap.", "Another code, our DFT code, with its own PAW files, puts the polar, antipolar and tetragonal crystals' r²SCAN+rVV10 energies over the monoclinic's within 2.1 meV per cation of VASP's, and within 3.5%.", "A dopant's own empty level may be further off. One-shot gaps are wider than self-consistent ones by 10% in TiO2, 32% in CeO2, and within 5% of them in our other compounds that had both.", "A doped film often has several nearly tied forms, and which is lowest can change the vacuum's step by 1 eV, or as much as its whole size."], "doubts": ["Some of these results are doubtful; see the notes after them."], "thickness_at_the_crystal's_density_nm": 1.51, "the_polarisation's_positive_face": "bottom", "segregation_energy_eV_per_La": {"about": "The film's energy with the dopants there, over that with them in its middle.", "in the top layer": {"r²SCAN+rVV10": -2.388, "r²SCAN": -2.296, "PBEsol": -1.946, "LDA": -1.991, "one-shot HSE06": -2.273, "methods_agree_on_the_sign": "yes"}, "in the bottom layer": {"r²SCAN+rVV10": -1.968, "r²SCAN": -1.937, "PBEsol": -1.564, "LDA": -1.449, "one-shot HSE06": -1.877, "methods_agree_on_the_sign": "yes"}}, "about_the_edges": "Against the vacuum beside each face. The film's own edges are its last filled and first empty levels, wherever in the film they lie.", "the_undoped_film's_own_edges_eV": {"r²SCAN+rVV10": {"top": {"ionisation_energy": 5.83, "electron_affinity": 1.64}, "bottom": {"ionisation_energy": 6.91, "electron_affinity": 2.72}, "gap": 4.19}, "one-shot HSE06": {"top": {"ionisation_energy": 6.58, "electron_affinity": 1.32}, "bottom": {"ionisation_energy": 7.66, "electron_affinity": 2.4}, "gap": 5.26}}, "about_the_sites": "Coordinations are Hoppe's effective ones, with their weighted bond lengths, and charges are Bader's.", "with_the_dopants": {"in the top layer": {"search": "PET-MAD relaxed 862 starts, of which 0 left the phase, and r²SCAN+rVV10 relaxed 3. Of PET-MAD's starts, 4 came from the forms that like dopants or hosts take. The others ended +0.04 and +0.05 eV from this one.", "r²SCAN+rVV10_change_in_the_bonds_far_from_them_A": 0.01, "that_change_in_each_layer_from_the_top_A": [0.32, 0.17, 0.05, 0.02, 0.01, 0.0], "solution_energy_eV_per_La": {"r²SCAN+rVV10": -2.412, "r²SCAN": -2.276, "PBEsol": -2.136, "LDA": -2.518, "one-shot HSE06": -2.183, "methods_agree_on_the_sign": "yes"}, "change_from_the_undoped_film_in_the_top's_vacuum_over_the_bottom's_eV": {"r²SCAN+rVV10": -0.48, "r²SCAN": -0.48, "PBEsol": -0.45, "LDA": -0.46}, "the_film's_own_edges_eV": {"r²SCAN+rVV10": {"top": {"ionisation_energy": 5.32, "electron_affinity": 1.11}, "bottom": {"ionisation_energy": 6.88, "electron_affinity": 2.66}, "gap": 4.22}, "one-shot HSE06": {"top": {"ionisation_energy": 6.07, "electron_affinity": 0.91}, "bottom": {"ionisation_energy": 7.63, "electron_affinity": 2.47}, "gap": 5.16}}, "r²SCAN+rVV10_sites": [{"what": "La", "depth_under_the_top_layer_A": -0.34, "coordination": 4.8, "bond_A": 2.372, "bader_charge_e": 2.18}, {"what": "H", "depth_under_the_top_layer_A": -2.35, "distances_to_those_before_A": [3.46]}]}, "in the middle": {"search": "PET-MAD relaxed 640 starts, of which 49 left the phase, and r²SCAN+rVV10 relaxed 2. Of PET-MAD's starts, 7 came from the forms that like dopants or hosts take. The others ended +0.01 eV from this one.", "r²SCAN+rVV10_change_in_the_bonds_far_from_them_A": 0.13, "that_change_in_each_layer_from_the_top_A": [0.6, 0.56, 0.28, 0.07, 0.02, 0.01], "solution_energy_eV_per_La": {"r²SCAN+rVV10": -0.024, "r²SCAN": 0.02, "PBEsol": -0.19, "LDA": -0.527, "one-shot HSE06": 0.09, "methods_agree_on_the_sign": "no"}, "change_from_the_undoped_film_in_the_top's_vacuum_over_the_bottom's_eV": {"r²SCAN+rVV10": 1.16, "r²SCAN": 1.16, "PBEsol": 1.13, "LDA": 1.15}, "the_film's_own_edges_eV": {"r²SCAN+rVV10": {"top": {"ionisation_energy": 6.99, "electron_affinity": 2.69}, "bottom": {"ionisation_energy": 6.91, "electron_affinity": 2.61}, "gap": 4.3}, "one-shot HSE06": {"top": {"ionisation_energy": 7.75, "electron_affinity": 2.23}, "bottom": {"ionisation_energy": 7.67, "electron_affinity": 2.14}, "gap": 5.52}}, "r²SCAN+rVV10_sites": [{"what": "La", "depth_under_the_top_layer_A": 5.05, "coordination": 6.1, "bond_A": 2.372, "bader_charge_e": 2.15}, {"what": "H", "depth_under_the_top_layer_A": 3.27, "distances_to_those_before_A": [3.16]}]}, "in the bottom layer": {"search": "PET-MAD relaxed 925 starts, of which 0 left the phase, and r²SCAN+rVV10 relaxed 3. Of PET-MAD's starts, 2 came from the forms that like dopants or hosts take. The others ended +0.11 and +0.17 eV from this one.", "r²SCAN+rVV10_change_in_the_bonds_far_from_them_A": 0.01, "that_change_in_each_layer_from_the_top_A": [0.0, 0.01, 0.02, 0.05, 0.16, 0.32], "solution_energy_eV_per_La": {"r²SCAN+rVV10": -1.992, "r²SCAN": -1.917, "PBEsol": -1.754, "LDA": -1.976, "one-shot HSE06": -1.787, "methods_agree_on_the_sign": "yes"}, "change_from_the_undoped_film_in_the_top's_vacuum_over_the_bottom's_eV": {"r²SCAN+rVV10": 0.39, "r²SCAN": 0.39, "PBEsol": 0.4, "LDA": 0.44}, "the_film's_own_edges_eV": {"r²SCAN+rVV10": {"top": {"ionisation_energy": 5.65, "electron_affinity": 1.65}, "bottom": {"ionisation_energy": 6.34, "electron_affinity": 2.34}, "gap": 4.0}, "one-shot HSE06": {"top": {"ionisation_energy": 6.4, "electron_affinity": 1.32}, "bottom": {"ionisation_energy": 7.09, "electron_affinity": 2.02}, "gap": 5.08}}, "r²SCAN+rVV10_sites": [{"what": "La", "depth_under_the_top_layer_A": 12.77, "coordination": 5.2, "bond_A": 2.418, "bader_charge_e": 2.17}, {"what": "H", "depth_under_the_top_layer_A": 14.68, "distances_to_those_before_A": [3.24]}]}}, "r²SCAN+rVV10_structure_with_the_dopants_in_the_top_layer": {"cell_A": [[5.015, 0.0, 0.0], [0.0, 10.449, 0.0], [0.0, 0.0, 30.6]], "fractional_positions": {"H": "0.7623 0.9031 0.7715; 0.5351 0.5637 0.7652; 0.4993 0.1423 0.7620; 0.6814 0.4562 0.2414; 0.2960 0.1842 0.2285", "O": "0.6054 0.6274 0.7453; 0.8494 0.9118 0.7438; 0.4463 0.1119 0.7337; 0.5121 0.3800 0.7323; 0.9323 0.1883 0.6756; 0.0716 0.4307 0.6744; 0.9153 0.6767 0.6725; 0.0804 0.9422 0.6685; 0.5580 0.8756 0.6555; 0.4534 0.6116 0.6544; 0.4646 0.1236 0.6513; 0.5448 0.3679 0.6494; 0.0827 0.3147 0.5904; 0.9217 0.5647 0.5901; 0.9293 0.0655 0.5900; 0.0736 0.8138 0.5897; 0.4576 0.6319 0.5712; 0.5461 0.8803 0.5710; 0.5450 0.3817 0.5697; 0.4625 0.1315 0.5697; 0.0810 0.4382 0.5096; 0.9220 0.1865 0.5090; 0.0812 0.9361 0.5081; 0.9286 0.6860 0.5075; 0.5455 0.3694 0.4883; 0.4577 0.1181 0.4882; 0.4611 0.6207 0.4879; 0.5477 0.8691 0.4876; 0.0813 0.3135 0.4302; 0.9207 0.0616 0.4274; 0.9168 0.5614 0.4270; 0.0927 0.8096 0.4269; 0.5377 0.3819 0.4072; 0.4532 0.1286 0.4067; 0.4586 0.6312 0.4043; 0.5563 0.8802 0.4034; 0.8910 0.2018 0.3526; 0.0870 0.9379 0.3499; 0.0752 0.4433 0.3483; 0.9295 0.6889 0.3483; 0.4253 0.1281 0.3261; 0.5279 0.3704 0.3257; 0.5445 0.8760 0.3182; 0.4636 0.6225 0.3177; 0.8629 0.0579 0.2835; 0.0497 0.3076 0.2705; 0.1108 0.8232 0.2659; 0.9201 0.5724 0.2634; 0.5295 0.3970 0.2429; 0.4199 0.1236 0.2412", "La": "0.2490 0.7684 0.7060", "Hf": "0.7125 0.5049 0.6921; 0.3024 0.2696 0.6916; 0.7465 0.0216 0.6898; 0.7337 0.7324 0.6140; 0.2725 0.9813 0.6109; 0.2650 0.4861 0.6108; 0.7384 0.2338 0.6092; 0.2712 0.7674 0.5292; 0.7322 0.5180 0.5291; 0.7342 0.0156 0.5289; 0.2716 0.2665 0.5287; 0.2647 0.4855 0.4484; 0.7308 0.2307 0.4472; 0.7419 0.7342 0.4466; 0.2693 0.9818 0.4463; 0.2550 0.2674 0.3684; 0.7153 0.5131 0.3656; 0.2929 0.7706 0.3638; 0.7311 0.0247 0.3624; 0.7983 0.7356 0.2901; 0.2273 0.9960 0.2865; 0.2289 0.4693 0.2853; 0.6943 0.2347 0.2836"}}, "notes_on_the_results": {"doubts": ["With the host's own atoms put back, the film with the dopants in the bottom layer relaxes in PET-MAD to 0.58 eV over the undoped film, so its values probably include a lasting rearrangement of the host or its protons.", "With the dopants in the middle, the bonds of a face's layer change by 0.60 Å, though the film passes our mark, so the values that count from it include that rearrangement."]}, "run_times": ["a crystal's r²SCAN+rVV10 relaxation in VASP, with steps from PET-MAD, 2 runs (5 to 12 atoms): 430 to 461 s each on 8 vCPUs (AMD EPYC).", "a search of the faces with the learned potential PET-MAD, 4 runs (36 to 78 atoms): 380 to 760 s each on 16 vCPUs (AMD EPYC, Intel Xeon).", "a film's r²SCAN+rVV10 relaxation in VASP, with steps from PET-MAD, 12 runs (78 to 79 atoms): 1,084 to 2,401 s each on 16 vCPUs (AMD EPYC, Intel Xeon).", "a search of the dopants' sites with the learned potential PET-MAD, 16 runs (79 atoms): 269 to 1,926 s each on 32 vCPUs (AMD EPYC, Intel Xeon).", "a search of the dopants' sites with the learned potential PET-MAD, 7 runs (79 atoms): 27 to 186 s each on 8 vCPUs (AMD EPYC, Intel Xeon).", "a film's single points in VASP, in r²SCAN+rVV10, r²SCAN, PBEsol and the LDA, with Bader's charges by critic2, 4 runs (78 to 79 atoms): 1,553 to 2,111 s each on 16 vCPUs (AMD EPYC, Intel Xeon).", "a film's one-shot HSE06 single point in VASP, after one in r²SCAN+rVV10, 4 runs (78 to 79 atoms): 570 to 860 s each on 32 vCPUs (AMD EPYC, Intel Xeon).", "a crystal's single points in VASP, in r²SCAN+rVV10, r²SCAN, PBEsol and the LDA, with Bader's charges by critic2, 2 runs (5 to 24 atoms): 186 to 327 s each on 8 vCPUs (AMD EPYC).", "a crystal's one-shot HSE06 single point in VASP, after one in r²SCAN+rVV10, 3 runs (5 to 24 atoms): 135 to 200 s each on 8 vCPUs (AMD EPYC).", "a crystal's r²SCAN+rVV10 relaxation in VASP, with steps from PET-MAD (12 atoms): 473 s on 16 vCPUs (AMD EPYC).", "a crystal's single points in VASP, in r²SCAN+rVV10, r²SCAN, PBEsol and the LDA, with Bader's charges by critic2 (12 atoms): 176 s on 16 vCPUs (AMD EPYC).", "a molecule's r²SCAN+rVV10 relaxation in VASP, and its single points in the other functionals (3 atoms): 457 s on 16 vCPUs (AMD EPYC)."]}